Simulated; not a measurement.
{"formula": "TiO2", "space_group": "I4/m", "property": "relaxed structure and formation energy", "method": {"name": "r²SCAN", "program": "dft", "known_error": "On oxides and halides in our tests, it missed measured formation enthalpies by 0.07 eV per atom and volumes by 1% on average. Its competing phases and elements may have used any of our builds. Put on one zero, their energies agreed within 0.13 meV per atom in nine of ten, but about one magnetic run in fifty ended in another state."}, "notes": ["A learned potential took the relaxation's first steps, and DFT finished it. No distortion of lower symmetry was looked for, except any that an order of spins or orbitals brings, so the crystal may be unstable against one.", "The hull is built from a list of measured and predicted phases of these elements, in the same method. Most of those were relaxed by a learned potential and then loosely by DFT, which in a few left the potential's cell as it was.", "In our tests the cohesive energies of 22 transition metals missed by 0.4 eV per atom on average, and a compound carries its elements' errors in proportion.", "A label such as O1 counts that element's sites, in the structure's order.", "The formation energy is relative to ω-Ti (lower in r²SCAN than its usual form) and O₂ molecules.", "In a wide-gap oxide of Ti, V, Nb, Ta, Mo or W, the gap in r²SCAN is typically 0 to 15% below the measured edge of absorption, by our tests."], "structure": {"cell": {"a": 10.196, "c": 2.959}, "sites": [["Ti", "8h", 0.1413, 0.325, 0], ["O", "8h", 0.0419, 0.6632, 0], ["O", "8h", 0.291, 0.6561, 0]], "relaxed_in": "r²SCAN", "before_relaxation": {"source": "a calculated one from the Open Quantum Materials Database", "space_group": "I4/m", "cell": {"a": 10.126, "c": 2.959}, "sites": [["Ti", "8h", 0.1469, 0.3276, 0], ["O", "8h", 0.0416, 0.6645, 0], ["O", "8h", 0.2958, 0.6552, 0]]}}, "values": {"formation_energy_eV_per_atom": -3.261, "energy_above_hull_meV_per_atom": 65, "cohesive_energy_eV_per_atom": 6.72, "band_gap_eV": 3.04, "gap_is_direct": false, "least_direct_gap_eV": 3.08, "density_g_per_cm3": 3.45, "volume_Å3_per_atom": 12.82, "magnetic_order": "none", "dimensions_of_bonding": 3, "is_polar": false, "nearest_neighbours_Å": {"Ti–O": 1.87}, "neighbours": {"Ti": "6 O at 1.87 to 2.09 Å [TiO₆ octahedron, uneven bonds, angles 80 to 102°]", "O1": "3 Ti (1 at 1.87 and 2 at 2.02 Å)", "O2": "3 Ti (2 at 1.90 and 1 at 2.09 Å)"}, "shortest_distances_of_other_pairs_Å": {"Ti–Ti": 2.96}, "lowest_mixture_of_other_formulas": [{"formula": "Ti9O17", "space_group": "P-1", "share_of_atoms": 0.963, "formation_energy_eV_per_atom": -3.296, "structure_is_from": "the Materials Project"}, {"formula": "O2", "space_group": "C2/m", "share_of_atoms": 0.037, "formation_energy_eV_per_atom": -0.028, "structure_is_from": "the Materials Project"}], "energy_above_that_mixture_meV_per_atom": -86}, "measured": ["Measured on TiO2 (anatase, I41/amd): band gap 3.2 eV (bulk).", "Measured on TiO2 (phase not stated): band gap 3.2 eV.", "Measured on TiO2 (TiO2(B)): band gap 3.0 eV (n-type).", "Measured on TiO2 (phase not stated): cohesive energy 458 kcal/mol (experimental atomization energy).", "Measured on TiO2 (phase not stated): cohesive energy 1913 kJ/mol (enthalpy of atomisation at 298.15 K).", "Measured on TiO2 (phase not stated): cohesive energy 6.45 eV per atom (heats of formation).", "Measured: density 3.46 g/cm³ (hollandite TiO2(H)).", "Measured on TiO2 (phase not stated): formation enthalpy -944 kJ/mol (298 K).", "Measured on TiO2 (phase not stated): formation enthalpy -938 kJ/mol.", "Measured on TiO2 (phase not stated): formation enthalpy -944.7 kJ/mol (298 K).", "Measured on TiO2 (anatase, I41/amd): smallest direct gap 3.5 eV.", "Measured on TiO2 (anatase, I41/amd): smallest direct gap 3.98 eV (experiment quoted from earlier work).", "Measured on TiO2 (P42/mnm): volume 10.41 Å³/atom (diffraction).", "Measured on TiO2 (P42/mnm): volume 10.40 Å³/atom (diffraction)."], "notes_on_the_results": {"notes": ["Through its 6 O, Ti shares edges with 4 Ti, and corners with 4 Ti (Ti–O–Ti 133°).", "The crystal lies 65 meV per atom above another structure of this formula, a measured one (COD 7206075) in space group I4_1/amd. That structure has a formation energy of −3.326 eV per atom and 11.4 Å³ per atom, and is listed with 6 atoms in its primitive cell. On its own mesh of k-points, that structure's gap is 2.5 eV in r²SCAN.", "Another structure of this formula, a measured one (COD 9001681) in space group P4_2/mnm, lies 51 meV per atom below the crystal.", "This formula's usual form at room temperature is the measured one in space group P4_2/mnm, though that isn't the lowest in this calculation.", "No moments survive from a start with parallel spins.", "The band gap is indirect, from a point near k = (0.36, 0.39, 0) to a point near k = (1, 0, 0.21). The least direct gap lies at a point near k = (1, 0, 0.18). Here k is in the reciprocal axes of the conventional cell."]}, "run_times": {"relaxation_and_ground_state": ["The learned potential PET-MAD, first guess at the structure, which DFT may not use (12 atoms): 15 s on 4 vCPUs (AMD EPYC).", "r²SCAN single point, 2 runs (12 atoms): 14 s (81 k-points, spin-polarised) and 15 s (324 k-points) on 4 vCPUs (Intel Xeon).", "r²SCAN relaxation (12 atoms, 81 k-points, 5 steps): 16 s on 4 vCPUs (Intel Xeon).", "r²SCAN single point with band energies, 3 runs (12 atoms, 81 k-points): from 8 s (bands at 17 k-points) to 15 s (bands at 69 k-points) on 4 vCPUs (Intel Xeon), summing to 34 s.", "Together these used 6.3 vCPU-minutes."]}}